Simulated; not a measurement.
{"formula": "Ti2Mo2Ru", "space_group": "I4/mmm", "property": "surface energy and work function", "of": {"face": "(1 0 1)", "termination": "Ti, with Mo at 0.61 Å beneath it as cut"}, "method": {"name": "r²SCAN on a slab", "program": "dft", "known_error": "In our r²SCAN tests, work functions were 0.2 eV too low on average and up to 0.7 (37 faces of 16 crystals), and five elements' mean surface energies within 21% of measurement; compounds' are untested."}, "notes": ["The surface stress is rough: in our test on one face of a metal, it went from 0.8 to 1.9 N/m with the mesh and the thickness.", "The cut breaks 16.1 Mo–Mo (2.65 to 3.11 Å), 16.1 Ti–Mo (2.76 Å), 16.1 Ti–Ru (2.67 Å), 12.1 Ti–Ti (3.03 to 3.11 Å) and 4.0 Ru–Ru (3.11 Å) bonds per nm², for the two new faces together.", "The slab is bare and stoichiometric. A learned potential (PET-OMat) chose its cut and starting positions, from which r²SCAN relaxed it. A reconstruction may have been missed, and no other thickness was tried."], "structure": {"cell": {"a": 3.107, "c": 15.708}, "sites": [["Ti", "4e", 0, 0, 0.4035], ["Mo", "4e", 0, 0, 0.203], ["Ru", "2a", 0, 0, 0]], "relaxed_in": "r²SCAN", "starting_structure": "a guess, made by putting other elements into another crystal's structure, and relaxing or resizing it with learned potentials", "slab": {"atoms": 25, "thickness_A": 15.2, "surface_cell": {"a": 3.11, "b": 8.16, "gamma": 101.0}}}, "values": {"surface_energy_J_per_m2": 3.22, "work_function_eV": 3.4, "tensile_surface_stress_averaged_over_directions_N_per_m": 2.6, "outer_atoms_move_out_from_slab_middle_A": {"Ti": -0.12}}, "ground_state": {"method": "r²SCAN", "program": "dft", "energy_above_hull_meV_per_atom": 0, "magnetic_order": "none"}, "notes_on_the_results": {"notes": ["Another cut of this face gives 3.19 J/m²."]}, "run_times": {"this_property": ["The learned potential PET-OMat, first guess at the structure, which DFT may not use (5 atoms): 9 s on 4 vCPUs (AMD EPYC).", "The learned potential PET-OMat, screening and relaxations of candidate slabs, 3 runs (at most 112 atoms): from 25 s (1 face) to 68 s (14 faces) on 16 vCPUs, summing to 2.1 min.", "r²SCAN relaxation in a fixed cell, 5 runs (cell with vacuum): from 11 s (10 atoms, 144 k-points, 4 steps) to 2.5 min (25 atoms, 60 k-points, 6 steps) on 16 vCPUs, summing to 7.0 min.", "r²SCAN single point, 6 runs: from 30 s (10 atoms, 1,584 k-points) to 2.2 min (50 atoms, 72 k-points, cell with vacuum) on 16 vCPUs, summing to 6.4 min.", "r²SCAN single point, 4 runs: from 65 s (10 atoms, 324 k-points, cell with vacuum) to 1.9 min (5 atoms, 2,772 k-points) on 4 vCPUs (Intel Xeon), summing to 5.9 min.", "Together these used 4.5 vCPU-hours.", "These runs were for 5 cuts of its faces together."]}}